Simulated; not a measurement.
{"formula": "CaYCuTe3", "space_group": "Cmcm", "property": "orbital make-up of the electronic states", "method": {"name": "r²SCAN+rVV10, with Löwdin's projections of the states", "program": "our DFT code", "known_error": "In our tests on 61 crystals, our DFT code and VASP agreed within 0.05 eV on a centre and 1 point on a share nine times in ten, but another choice of orbitals often changes a share by 10 to 60% of itself, and typically moves a centre by 0.1 eV, or by 0.3 for an early metal's d and 0.7 for a metal's p."}, "notes": ["Our DFT code projects the states on free atoms' orbitals, made orthogonal by Löwdin's method, and our own script averages over energy, so counts and shares are approximate.", "A shell's centre is the mean energy of the middle 80% of its filled states, over all its element's atoms, and its marks are the means around their 10% and 90% points. Its count includes its share of the bonds, so a formally empty shell has one too.", "Energies are from the valence-band top, and states are counted down to −12 eV, or −17 for Y 4d, Te 5s and Te 5p. A shell may have gaps between its marks, so its centre is a mean and needn't be a level. Weight in a distant band can pull a mark far out, and the centre too.", "The shares of the highest filled and the lowest empty state are means over any states that are degenerate with them. Those within 0.3 eV can differ, since a flatter band nearby can outweigh that state.", "The rest of the states lies in shells that aren't named, such as most elements' outer s, or in no orbital, as between the atoms. Most metals' empty p shells aren't projected on, so their neighbours' counts and shares take in part of that weight.", "The empty d shell of Ca is projected on for the shares, and not for the counts.", "The d shells of Ca and Y are wide enough to take in part of the neighbours' states, so their weight in the filled states can be too high.", "These states are calculated without spin–orbit coupling, which would split Te 5p.", "The remaining notes are on the crystal's structure and ground state.", "r²SCAN+rVV10 puts Cu's and Ag's filled d levels too high, so such a compound's gap is typically 0.6 to 1.1 eV too narrow, and can close.", "With spin–orbit coupling a gap in r²SCAN+rVV10 is usually too narrow, so it needn't be nearer the real one than the gap without."], "structure": {"cell": {"a": 4.232, "b": 14.117, "c": 11.276}, "sites": [["Ca", "4c", 0, 0.2402, 0.25], ["Y", "4a", 0, 0, 0], ["Cu", "4c", 0, 0.5264, 0.25], ["Te", "4c", 0, 0.9127, 0.25], ["Te", "8f", 0, 0.3555, 0.5709]], "relaxed_in": "r²SCAN+rVV10", "starting_structure": "a calculated one from the Alexandria database"}, "values": {"filled_shells": {"Y 4d": {"electrons_per_atom": 2.0, "centre_eV": null, "lower_mark_eV": null, "upper_mark_eV": -1.1}, "Cu 3d": {"electrons_per_atom": 9.8, "centre_eV": -2.38, "lower_mark_eV": -3.4, "upper_mark_eV": -1.2}, "Te 5s": {"electrons_per_atom": 1.8, "centre_eV": -11.24, "lower_mark_eV": -11.7, "upper_mark_eV": -9.3}, "Te 5p": {"electrons_per_atom": 4.9, "centre_eV": -2.81, "lower_mark_eV": -4.5, "upper_mark_eV": -1.0}}, "shares_within_0.3_eV_of_the_valence_band_top_percent": {"Te 5p": 72, "Cu 3d": 20, "Y 4d": 3, "Ca 3d": 2, "the rest": 2}, "shares_within_0.3_eV_of_the_conduction_band_bottom_percent": {"Y 4d": 62, "Ca 3d": 19, "Te 5p": 8, "Cu 3d": 3, "the rest": 7}, "shares_of_the_highest_filled_state_percent": {"Te 5p": 77, "Cu 3d": 17, "Ca 3d": 3, "the rest": 3}, "shares_of_the_lowest_empty_state_percent": {"Y 4d": 62, "Ca 3d": 20, "Te 5p": 6, "Cu 3d": 5, "the rest": 7}}, "ground_state": {"method": "r²SCAN+rVV10", "program": "our DFT code", "energy_above_hull_meV_per_atom": 16, "magnetic_order": "none"}, "notes_on_the_results": {"notes": ["Part of Y 4d lies far down, among the s bands, which pull its lower mark down to −9.5 eV, and can pull its centre too, which comes out at −3.24 eV, so neither is given as a value."]}, "run_times": {"this_property": ["Our DFT code, r²SCAN+rVV10 single point with density of states, 2 runs (12 atoms, 147 k-points, 980-point k-mesh for the density of states): 42 to 54 s each on 16 vCPUs (AMD EPYC).", "Of these, the runs added for the analysis of the shells (methods run: r²SCAN+rVV10) used 14 vCPU-minutes.", "Of these, the runs added for the analysis of the band edges (methods run: r²SCAN+rVV10) used 11 vCPU-minutes.", "A calculation may also rest on runs that weren't added for it."]}}